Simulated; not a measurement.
{"formula": "YRhAgIn", "space_group": "F-43m", "property": "optical response and colour of a metal", "method": {"name": "r²SCAN", "program": "dft", "known_error": "In our tests on 21 metals, its reflectance near 633 nm missed the measured one by 4 percentage points in the median, but by 19 to 28 in copper, TiN and AuAl₂, and in an earlier test by 38 in VN."}, "notes": ["The spectrum is that of independent particles, without local fields or spin–orbit coupling. The free electrons' damping isn't calculated, but taken as 0.1 eV. The transitions between bands are smeared by 0.1 eV, and their lifetimes, which would smooth peaks and dips, are left out.", "A reflectance is a flat surface's at normal incidence, and the colour is that of its mirror reflection in daylight. They and ε are means over polarisations. The film is free-standing and has that mean ε, and the sunlight is AM1.5G. The sphere is far smaller than the wavelength, and a value for a range is a mean over photon energy. The dip is the lowest clear local minimum from 390 to 750 nm, and its place is only rough.", "r²SCAN puts the filled d bands of Ag too high, so any transitions from them begin too low, in a true metal by some tenths of an eV.", "The lowest plasmon is taken as the first energy at which ε₁ rises through zero with an ε₂ under 2, or under 5 if that zero is sharp. The strongest peak of energy loss can lie far higher. Over 8 eV ε₁ often grazes zero, so the plasmon can be many eV wide, and another zero could have counted. Its energy hasn't been tested against measurement."], "structure": {"cell": {"a": 6.787}, "sites": [["Y", "4a", 0, 0, 0], ["Rh", "4c", 0.25, 0.25, 0.25], ["Ag", "4d", 0.75, 0.75, 0.75], ["In", "4b", 0.5, 0.5, 0.5]], "relaxed_in": "r²SCAN", "starting_structure": "a calculated one from the Alexandria database"}, "values": {"unscreened_plasma_energy_of_free_electrons_eV": 5.33, "lowest_plasmon_eV": 12.02, "interband_onset_eV": null, "reflectance_percent": {"450 nm": 45, "550 nm": 46, "633 nm": 53, "650 nm": 53}, "permittivity_at_633_nm": {"ε1": -3.8, "ε2": 11}, "dip_in_reflectance": {"wavelength_nm": 400, "reflectance_percent": 32}, "interband_ε2": {"0.5 eV": 90, "0.75 eV": 31, "1 eV": 27, "1.25 eV": 20, "1.5 eV": 11, "2 eV": 11, "3 eV": 6.8, "5 eV": 10}, "plasmonic_quality_−ε1/ε2_at_633_nm": 0.33, "colour_CIELAB": {"L*": 74, "a*": 3, "b*": 5, "C*": 6}, "sunlight_absorbed_by_an_opaque_piece_percent": 39, "daylight_through_a_10_nm_film_percent": 39, "absorption_of_a_small_sphere_in_water_um2_per_um3": {"400 to 700 nm": 25, "700 to 1350 nm": 6.9}, "mean_interband_ε2_from_800_to_2500_nm": 31}, "ground_state": {"method": "r²SCAN", "program": "dft", "energy_above_hull_meV_per_atom": 111, "magnetic_order": "none"}, "notes_on_the_results": {"notes": ["The mean ε₁ first rises through zero at 2.93 eV, but with an ε₂ of 7.2 that is too damped to count as a plasmon. The lowest zero that is sharp, or has little loss, is the plasmon at 12.02 eV.", "Up to 8 eV, the mean ε₂ of the transitions between bands has local peaks of 91 at 0.5 eV, 9.0 at 3.4 eV and 12 at 5.2 eV. It is already over 1 at 0.3 eV, the lowest energy that is looked at, so no onset is given. A clear window, in which it stays under 1 just above the plasmon, is looked for only where the plasmon lies under 5 eV.", "Between 0.5 and 5 eV, a small sphere of it in water absorbs with its most prominent peak at 4.32 eV, where its cross-section for each volume is 50 μm² per μm³ and ε is 0.12 + 7.5i. The sphere's plasmon needs ε₁ near −3.5 and a small ε₂."]}, "run_times": {"this_property": ["r²SCAN single point with independent-particle optics (4 atoms, 9×9×9 k-mesh, 65 bands, k·p interpolation between the k-points): 37 s on 4 vCPUs (Intel Xeon)."]}}